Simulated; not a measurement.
{"series": "recombinative desorption, as the face changes (reaction: Br* + H* → HBr(g); crystal: Si; cover of the other sites: H)", "what_changes": "the face", "about": "These values are gathered from the members' own records, and the series may have further members that aren't given here. A pair of members is compared in the methods that have both. The methods disagree on it if two put it in opposite orders, each by more than any stated margin, and it's otherwise too close to tell if one is within that margin. Signs are counted likewise. A percentage is null where the mean size is within the margin. Agreement between methods doesn't show that they're right.", "quantities": [{"quantity": "the barrier from the lowest earlier minimum on the surface to the saddle, in eV", "methods_and_checks": [{"for": ["(001)-2×1 with rebonded SB steps, at two neighbouring rebonded atoms at a step's foot (Si–Br and Si–H)", "(001)-2×1 with unrebonded SB steps, at two neighbouring atoms of a step's edge (Si–Br and Si–H)"], "about": "Plane-wave PAW DFT on slabs in the DFT code, with no zero-point terms. A learned potential proposed the structures, r²SCAN+rVV10 converged them, and any other method is a single point on those. This sort of step missed our check against measurements. Against 6 measured barriers to the desorption of H₂ from Si, Ge and diamond, and of HCl and HBr from Ge, with zero-point terms added and the lowest of our mechanisms for each, r²SCAN+rVV10 was off by 0.33 eV on average (15% of their mean size), and too high in 4. On the same structures the error was 0.34 eV (15%) in HSE06-D3(BJ), 0.43 eV (19%) in rev-vdW-DF2, 0.49 eV (21%) in RPBE. Of 8 differences over 0.3 eV between those cases, r²SCAN+rVV10 had the right sign in 8, and was off by 0.63 eV (39%) on average. Most of the references rest on desorption peaks with an assumed prefactor, and are uncertain by about 15%. The largest misses, on diamond, are each for one mechanism. RPBE has no dispersion term, so can put a state that dispersion binds, as it does a large adsorbed molecule, far too high. The methods' agreement is therefore also counted without it."}, {"for": ["(001)-2×1, at the two atoms of one dimer (Si–Br and Si–H)", "(110), at two bonded surface atoms (Si–Br and Si–H)"], "about": "Plane-wave PAW DFT on slabs in the DFT code, with no zero-point terms. A learned potential proposed the structures, r²SCAN+rVV10 converged them, and any other method is a single point on those. This sort of step missed our check against measurements. Against 6 measured barriers to the desorption of H₂ from Si, Ge and diamond, and of HCl and HBr from Ge, with zero-point terms added and the lowest of our mechanisms for each, r²SCAN+rVV10 was off by 0.33 eV on average (15% of their mean size), and too high in 4. On the same structures the error was 0.34 eV (15%) in HSE06-D3(BJ), 0.43 eV (19%) in rev-vdW-DF2, 0.49 eV (21%) in RPBE. Of 8 differences over 0.3 eV between those cases, r²SCAN+rVV10 had the right sign in 8, and was off by 0.63 eV (39%) on average. Most of the references rest on desorption peaks with an assumed prefactor, and are uncertain by about 15%. The largest misses, on diamond, are each for one mechanism. RPBE has no dispersion term, so can put a state that dispersion binds, as it does a large adsorbed molecule, far too high. The methods' agreement is therefore also counted without it. A value “on a cluster” is a hybrid's on the slab, corrected to the named method on a cluster that is cut from it, and so isn't independent of that hybrid's."}], "members": [{"member": "(001)-2×1 with rebonded SB steps, at two neighbouring rebonded atoms at a step's foot (Si–Br and Si–H)", "note": "The path rises with no saddle."}, {"member": "(001)-2×1 with unrebonded SB steps, at two neighbouring atoms of a step's edge (Si–Br and Si–H)", "note": "No saddle was found, and the barrier is unknown."}, {"member": "(001)-2×1, at the two atoms of one dimer (Si–Br and Si–H)", "note": "Its own record lists a doubt.", "r²SCAN+rVV10": 3.01, "HSE06-D3(BJ)": 2.96, "rev-vdW-DF2": 2.79, "RPBE": 2.68}, {"member": "(110), at two bonded surface atoms (Si–Br and Si–H)", "note": "Its own record lists a doubt. Its saddle is very loose, or another motion's.", "r²SCAN+rVV10": 2.89, "CCSD(T) on a cluster": 3.01, "HSE06-D3(BJ)": 2.83, "rev-vdW-DF2": 2.62, "RPBE": 2.41, "ωB97M-V on a cluster": 3.02}], "agreement": {"margin": 0.03, "all methods but RPBE and CCSD(T) on a cluster and ωB97M-V on a cluster": {"on_each_member's_sign": {"agree": 2, "disagree": 0}, "on_each_pair's_order": {"agree": 1, "disagree": 0}}, "all methods": {"on_each_member's_sign": {"agree": 2, "disagree": 0}, "on_each_pair's_order": {"agree": 1, "disagree": 0}}, "HSE06-D3(BJ) against r²SCAN+rVV10": {"on_each_member's_sign": {"agree": 2, "disagree": 0}, "on_each_pair's_order": {"agree": 1, "disagree": 0}, "mean_difference": -0.055, "mean_absolute_difference_as_percent_of_the_mean_size": 1.9, "mean_absolute_difference_in_changes_between_members_as_percent_of_their_mean_size": 8.3}, "rev-vdW-DF2 against r²SCAN+rVV10": {"on_each_member's_sign": {"agree": 2, "disagree": 0}, "on_each_pair's_order": {"agree": 1, "disagree": 0}, "mean_difference": -0.245, "mean_absolute_difference_as_percent_of_the_mean_size": 8.3, "mean_absolute_difference_in_changes_between_members_as_percent_of_their_mean_size": 41.7}, "RPBE against r²SCAN+rVV10": {"on_each_member's_sign": {"agree": 2, "disagree": 0}, "on_each_pair's_order": {"agree": 1, "disagree": 0}, "mean_difference": -0.405, "mean_absolute_difference_as_percent_of_the_mean_size": 13.7, "mean_absolute_difference_in_changes_between_members_as_percent_of_their_mean_size": 125.0}}}, {"quantity": "the largest rise on the whole way from the reactants to the products, any desorption included, in eV", "methods_and_checks": [{"for": ["(001)-2×1 with rebonded SB steps, at two neighbouring rebonded atoms at a step's foot (Si–Br and Si–H)", "(001)-2×1 with unrebonded SB steps, at two neighbouring atoms of a step's edge (Si–Br and Si–H)"], "about": "Plane-wave PAW DFT on slabs in the DFT code, with no zero-point terms. A learned potential proposed the structures, r²SCAN+rVV10 converged them, and any other method is a single point on those. This sort of step missed our check against measurements. Against 6 measured barriers to the desorption of H₂ from Si, Ge and diamond, and of HCl and HBr from Ge, with zero-point terms added and the lowest of our mechanisms for each, r²SCAN+rVV10 was off by 0.33 eV on average (15% of their mean size), and too high in 4. On the same structures the error was 0.34 eV (15%) in HSE06-D3(BJ), 0.43 eV (19%) in rev-vdW-DF2, 0.49 eV (21%) in RPBE. Of 8 differences over 0.3 eV between those cases, r²SCAN+rVV10 had the right sign in 8, and was off by 0.63 eV (39%) on average. Most of the references rest on desorption peaks with an assumed prefactor, and are uncertain by about 15%. The largest misses, on diamond, are each for one mechanism. RPBE has no dispersion term, so can put a state that dispersion binds, as it does a large adsorbed molecule, far too high. The methods' agreement is therefore also counted without it."}, {"for": ["(001)-2×1, at the two atoms of one dimer (Si–Br and Si–H)", "(110), at two bonded surface atoms (Si–Br and Si–H)"], "about": "Plane-wave PAW DFT on slabs in the DFT code, with no zero-point terms. A learned potential proposed the structures, r²SCAN+rVV10 converged them, and any other method is a single point on those. This sort of step missed our check against measurements. Against 6 measured barriers to the desorption of H₂ from Si, Ge and diamond, and of HCl and HBr from Ge, with zero-point terms added and the lowest of our mechanisms for each, r²SCAN+rVV10 was off by 0.33 eV on average (15% of their mean size), and too high in 4. On the same structures the error was 0.34 eV (15%) in HSE06-D3(BJ), 0.43 eV (19%) in rev-vdW-DF2, 0.49 eV (21%) in RPBE. Of 8 differences over 0.3 eV between those cases, r²SCAN+rVV10 had the right sign in 8, and was off by 0.63 eV (39%) on average. Most of the references rest on desorption peaks with an assumed prefactor, and are uncertain by about 15%. The largest misses, on diamond, are each for one mechanism. RPBE has no dispersion term, so can put a state that dispersion binds, as it does a large adsorbed molecule, far too high. The methods' agreement is therefore also counted without it. A value “on a cluster” is a hybrid's on the slab, corrected to the named method on a cluster that is cut from it, and so isn't independent of that hybrid's."}], "members": [{"member": "(001)-2×1 with rebonded SB steps, at two neighbouring rebonded atoms at a step's foot (Si–Br and Si–H)", "note": "No saddle was found.", "r²SCAN+rVV10": 3.25, "HSE06-D3(BJ)": 3.28, "rev-vdW-DF2": 3.18, "RPBE": 2.82}, {"member": "(001)-2×1 with unrebonded SB steps, at two neighbouring atoms of a step's edge (Si–Br and Si–H)", "note": "No saddle was found, and the barrier is unknown."}, {"member": "(001)-2×1, at the two atoms of one dimer (Si–Br and Si–H)", "note": "Its own record lists a doubt.", "r²SCAN+rVV10": 3.15, "CCSD(T) on a cluster": 3.1, "HSE06-D3(BJ)": 3.15, "rev-vdW-DF2": 2.89, "RPBE": 2.68, "ωB97M-V on a cluster": 3.21}, {"member": "(110), at two bonded surface atoms (Si–Br and Si–H)", "note": "Its own record lists a doubt.", "r²SCAN+rVV10": 3.17, "CCSD(T) on a cluster": 3.17, "HSE06-D3(BJ)": 3.17, "rev-vdW-DF2": 2.9, "RPBE": 2.45, "ωB97M-V on a cluster": 3.22}], "agreement": {"margin": 0.03, "all methods but RPBE and CCSD(T) on a cluster and ωB97M-V on a cluster": {"on_each_member's_sign": {"agree": 3, "disagree": 0}, "on_each_pair's_order": {"agree": 2, "disagree": 0, "too_close_to_tell": 1}}, "all methods": {"on_each_member's_sign": {"agree": 3, "disagree": 0}, "on_each_pair's_order": {"agree": 2, "disagree": 1}}, "HSE06-D3(BJ) against r²SCAN+rVV10": {"on_each_member's_sign": {"agree": 3, "disagree": 0}, "on_each_pair's_order": {"agree": 2, "disagree": 0, "too_close_to_tell": 1}, "mean_difference": 0.01, "mean_absolute_difference_as_percent_of_the_mean_size": 0.3, "mean_absolute_difference_in_changes_between_members_as_percent_of_their_mean_size": 30.0}, "rev-vdW-DF2 against r²SCAN+rVV10": {"on_each_member's_sign": {"agree": 3, "disagree": 0}, "on_each_pair's_order": {"agree": 2, "disagree": 0, "too_close_to_tell": 1}, "mean_difference": -0.2, "mean_absolute_difference_as_percent_of_the_mean_size": 6.3, "mean_absolute_difference_in_changes_between_members_as_percent_of_their_mean_size": 200.0}, "RPBE against r²SCAN+rVV10": {"on_each_member's_sign": {"agree": 3, "disagree": 0}, "on_each_pair's_order": {"agree": 2, "disagree": 0, "too_close_to_tell": 1}, "mean_difference": -0.54, "mean_absolute_difference_as_percent_of_the_mean_size": 16.9, "mean_absolute_difference_in_changes_between_members_as_percent_of_their_mean_size": 290.0}, "CCSD(T) on a cluster against r²SCAN+rVV10": {"on_each_member's_sign": {"agree": 2, "disagree": 0}, "on_each_pair's_order": {"agree": 0, "disagree": 0, "too_close_to_tell": 1}, "mean_difference": -0.025, "mean_absolute_difference_as_percent_of_the_mean_size": 0.8, "mean_absolute_difference_in_changes_between_members_as_percent_of_their_mean_size": null}, "ωB97M-V on a cluster against r²SCAN+rVV10": {"on_each_member's_sign": {"agree": 2, "disagree": 0}, "on_each_pair's_order": {"agree": 0, "disagree": 0, "too_close_to_tell": 1}, "mean_difference": 0.055, "mean_absolute_difference_as_percent_of_the_mean_size": 1.7, "mean_absolute_difference_in_changes_between_members_as_percent_of_their_mean_size": null}}}, {"quantity": "the reaction energy, in eV", "methods_and_checks": [{"for": ["(001)-2×1 with rebonded SB steps, at two neighbouring rebonded atoms at a step's foot (Si–Br and Si–H)", "(001)-2×1 with unrebonded SB steps, at two neighbouring atoms of a step's edge (Si–Br and Si–H)"], "about": "Plane-wave PAW DFT on slabs in the DFT code, with no zero-point terms. A learned potential proposed the structures, r²SCAN+rVV10 converged them, and any other method is a single point on those. This sort of step missed our check against measurements. Against 6 measured barriers to the desorption of H₂ from Si, Ge and diamond, and of HCl and HBr from Ge, with zero-point terms added and the lowest of our mechanisms for each, r²SCAN+rVV10 was off by 0.33 eV on average (15% of their mean size), and too high in 4. On the same structures the error was 0.34 eV (15%) in HSE06-D3(BJ), 0.43 eV (19%) in rev-vdW-DF2, 0.49 eV (21%) in RPBE. Of 8 differences over 0.3 eV between those cases, r²SCAN+rVV10 had the right sign in 8, and was off by 0.63 eV (39%) on average. Most of the references rest on desorption peaks with an assumed prefactor, and are uncertain by about 15%. The largest misses, on diamond, are each for one mechanism. RPBE has no dispersion term, so can put a state that dispersion binds, as it does a large adsorbed molecule, far too high. The methods' agreement is therefore also counted without it."}, {"for": ["(001)-2×1, at the two atoms of one dimer (Si–Br and Si–H)", "(110), at two bonded surface atoms (Si–Br and Si–H)"], "about": "Plane-wave PAW DFT on slabs in the DFT code, with no zero-point terms. A learned potential proposed the structures, r²SCAN+rVV10 converged them, and any other method is a single point on those. This sort of step missed our check against measurements. Against 6 measured barriers to the desorption of H₂ from Si, Ge and diamond, and of HCl and HBr from Ge, with zero-point terms added and the lowest of our mechanisms for each, r²SCAN+rVV10 was off by 0.33 eV on average (15% of their mean size), and too high in 4. On the same structures the error was 0.34 eV (15%) in HSE06-D3(BJ), 0.43 eV (19%) in rev-vdW-DF2, 0.49 eV (21%) in RPBE. Of 8 differences over 0.3 eV between those cases, r²SCAN+rVV10 had the right sign in 8, and was off by 0.63 eV (39%) on average. Most of the references rest on desorption peaks with an assumed prefactor, and are uncertain by about 15%. The largest misses, on diamond, are each for one mechanism. RPBE has no dispersion term, so can put a state that dispersion binds, as it does a large adsorbed molecule, far too high. The methods' agreement is therefore also counted without it. A value “on a cluster” is a hybrid's on the slab, corrected to the named method on a cluster that is cut from it, and so isn't independent of that hybrid's."}], "members": [{"member": "(001)-2×1 with rebonded SB steps, at two neighbouring rebonded atoms at a step's foot (Si–Br and Si–H)", "r²SCAN+rVV10": 3.25, "HSE06-D3(BJ)": 3.28, "rev-vdW-DF2": 3.18, "RPBE": 2.82}, {"member": "(001)-2×1 with unrebonded SB steps, at two neighbouring atoms of a step's edge (Si–Br and Si–H)", "note": "Its own record lists a doubt.", "r²SCAN+rVV10": 3.15, "HSE06-D3(BJ)": 3.22, "rev-vdW-DF2": 3.1, "RPBE": 2.53}, {"member": "(001)-2×1, at the two atoms of one dimer (Si–Br and Si–H)", "note": "Its own record lists a doubt.", "r²SCAN+rVV10": 3.15, "CCSD(T) on a cluster": 3.1, "HSE06-D3(BJ)": 3.15, "rev-vdW-DF2": 2.89, "RPBE": 2.55, "ωB97M-V on a cluster": 3.21}, {"member": "(110), at two bonded surface atoms (Si–Br and Si–H)", "note": "Its own record lists a doubt.", "r²SCAN+rVV10": 3.17, "CCSD(T) on a cluster": 3.17, "HSE06-D3(BJ)": 3.17, "rev-vdW-DF2": 2.9, "RPBE": 2.45, "ωB97M-V on a cluster": 3.22}], "agreement": {"margin": 0.03, "all methods but RPBE and CCSD(T) on a cluster and ωB97M-V on a cluster": {"on_each_member's_sign": {"agree": 4, "disagree": 0}, "on_each_pair's_order": {"agree": 3, "disagree": 0, "too_close_to_tell": 3}}, "all methods": {"on_each_member's_sign": {"agree": 4, "disagree": 0}, "on_each_pair's_order": {"agree": 3, "disagree": 1, "too_close_to_tell": 2}}, "HSE06-D3(BJ) against r²SCAN+rVV10": {"on_each_member's_sign": {"agree": 4, "disagree": 0}, "on_each_pair's_order": {"agree": 3, "disagree": 0, "too_close_to_tell": 3}, "mean_difference": 0.025, "mean_absolute_difference_as_percent_of_the_mean_size": 0.8, "mean_absolute_difference_in_changes_between_members_as_percent_of_their_mean_size": 75.0}, "rev-vdW-DF2 against r²SCAN+rVV10": {"on_each_member's_sign": {"agree": 4, "disagree": 0}, "on_each_pair's_order": {"agree": 3, "disagree": 0, "too_close_to_tell": 3}, "mean_difference": -0.162, "mean_absolute_difference_as_percent_of_the_mean_size": 5.1, "mean_absolute_difference_in_changes_between_members_as_percent_of_their_mean_size": 265.6}, "RPBE against r²SCAN+rVV10": {"on_each_member's_sign": {"agree": 4, "disagree": 0}, "on_each_pair's_order": {"agree": 3, "disagree": 0, "too_close_to_tell": 3}, "mean_difference": -0.593, "mean_absolute_difference_as_percent_of_the_mean_size": 18.6, "mean_absolute_difference_in_changes_between_members_as_percent_of_their_mean_size": 278.1}, "CCSD(T) on a cluster against r²SCAN+rVV10": {"on_each_member's_sign": {"agree": 2, "disagree": 0}, "on_each_pair's_order": {"agree": 0, "disagree": 0, "too_close_to_tell": 1}, "mean_difference": -0.025, "mean_absolute_difference_as_percent_of_the_mean_size": 0.8, "mean_absolute_difference_in_changes_between_members_as_percent_of_their_mean_size": null}, "ωB97M-V on a cluster against r²SCAN+rVV10": {"on_each_member's_sign": {"agree": 2, "disagree": 0}, "on_each_pair's_order": {"agree": 0, "disagree": 0, "too_close_to_tell": 1}, "mean_difference": 0.055, "mean_absolute_difference_as_percent_of_the_mean_size": 1.7, "mean_absolute_difference_in_changes_between_members_as_percent_of_their_mean_size": null}}}]}